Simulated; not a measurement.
{"formula": "YVFe10Co", "space_group": "Imm2", "property": "Bader charges", "method": {"name": "r²SCAN, with Bader's analysis of the density", "program": "our DFT code", "known_error": "In our tests on over 100 crystals, our DFT code's and VASP's mean charges of an element differed by 0.01 e in the median, and by about 0.3 e at most, in perchlorates, where our DFT code's match a calculation with all the electrons."}, "notes": ["Sites are numbered by element in the order of the structure's list, and are given only where an element's atoms differ by 0.05 e or more.", "A Bader charge is not an oxidation state: in a salt it's usually smaller, and in an alloy it also counts how the atoms share the space.", "Our own script averages the atoms' charges, and gives any maximum of the density on a bond between two like atoms of a non-metal or metalloid to those atoms.", "Electrons between the atoms, as in an electride, count as an atom's unless the density has a maximum there.", "The remaining notes are on the crystal's structure and ground state.", "r²SCAN puts the magnetic metals Cr, Fe and Co too low in energy beside many of their compounds, so one that has been made can seem unstable, most of all where that element is among its competing phases.", "r²SCAN can give a metal moments that are too large, or that the real one lacks, and can choose the wrong order."], "values": {"mean_charges_e": {"Y": 1.66, "V": 0.85, "Fe": -0.2, "Co": -0.5}, "charges_of_unlike_sites_e": {"Fe1": -0.04, "Fe2": -0.38, "Fe3": -0.2, "Fe4": 0.01, "Fe5": -0.3}, "mean_basin_volumes_Å3": {"Y": 14.2, "V": 11.3, "Fe": 13.3, "Co": 13.7}}, "structure": {"cell": {"a": 4.81, "b": 8.322, "c": 8.576}, "sites": [["Y", "2a", 0, 0, 0], ["V", "2a", 0, 0, 0.3706], ["Fe", "2a", 0, 0, 0.6422], ["Fe", "2b", 0, 0.5, 0.7361], ["Fe", "4d", 0, 0.294, 0.5081], ["Fe", "4d", 0, 0.3565, 0.0069], ["Fe", "8e", 0.2509, 0.2532, 0.2551], ["Co", "2b", 0, 0.5, 0.2727]], "relaxed_in": "r²SCAN", "starting_structure": "a calculated one, made by putting other elements into a structure from the Materials Project or the Crystallography Open Database and relaxing it with the learned potential PET-OMat"}, "ground_state": {"method": "r²SCAN", "program": "our DFT code", "energy_above_hull_meV_per_atom": 38, "magnetic_order": "ferrimagnetic"}, "run_times": {"this_property": ["Our DFT code, r²SCAN single point with Bader charges (13 atoms, 500 k-points, spin-polarised): 1.7 min on 16 vCPUs (AMD EPYC)."]}}